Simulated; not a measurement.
{"fragment": "CH3N(CH3)CH2C(CH2)O", "formula": "C5H10NO", "face": "NiSi(010)", "about": "Part of a network of reactions for the thermal atomic layer deposition of NiSi on itself. The slab was cut from the crystal at rev-vdW-DF2's lattice (a = 5.156, b = 3.364, c = 5.600 Å), and is 6.7 Å thick, with its lowest 40% of atoms held and Ni and Si outermost. In rev-vdW-DF2 its surface energy is 16% above that of the lowest face that was tried, (111), at chemical potentials midway between those of the film's equilibria with its two neighbouring solids. In rev-vdW-DF2's tests of this slab with Cl, CO and an adatom, a finer k-mesh than the energies' moved an energy of adsorption by up to 0.01 eV (0.9%), a wider cell (where the site was the same) by 0.05 eV (3.9%), and more held layers by 0.03 eV (2.3%), where the percentages are of those energies' mean size. Large adsorbates in the wide cell also shift the top atoms sideways, by up to 0.5 Å, which those tests don't cover. ", "method": "Plane-wave PAW DFT. rev-vdW-DF2 made the structures and vibrations, from starts that learned potentials proposed, and r²SCAN+rVV10, optB88-vdW and RPBE are single points on those structures. optB88-vdW is close kin to rev-vdW-DF2, so their agreement shows little, and RPBE has no dispersion, so it binds large fragments too weakly. A star marks what is adsorbed. Each fragment is alone in its cell on a clean face, where a film that grows is crowded and rough. Energies are electronic, with no zero-point energy unless they say so. The slab is Ni40Si40, with its lowest 32 atoms held, in a cell of 1.16 nm² by 25 Å, with a dipole correction. Its k-mesh is 2×2 shifted for structures and 3×3 shifted for energies, which are extrapolated from a Gaussian smearing of 0.2 eV. Each energy had a search for lower electronic states. rev-vdW-DF2's also tested for a magnet, and the other methods have spin only where it found one. Free molecules and solids were relaxed in rev-vdW-DF2 too, in cells and meshes of their own, and each method has one cutoff for them and the slab. Atoms count as bonded within 1.22 times the sum of their covalent radii plus 0.1 Å, and hollows of different stacking aren't told apart. Wavenumbers are with the slab held still, so by the reduced mass the stretch of a bond to one of its atoms is too low, by up to about half where that atom is much the lighter.", "search": "The learned potential PET-MAD relaxed 112 starts, which were made by docking it at random sites. It then tried 96 changes to the lowest. Another learned potential relaxed 144 more starts. DFT relaxed 5 of the proposed structures.", "known_errors": ["Against 9 binding energies of H, O and small molecules on Ru, Rh and Ir, derived from measurements, the mean absolute error was 0.33 eV (29% of the mean size) in rev-vdW-DF2, 0.49 (43%) in r²SCAN+rVV10, 0.33 (29%) in optB88-vdW and 0.29 (25%) in RPBE. In rev-vdW-DF2, all of them were too strong. RPBE's error is mostly that of NH₃ and two alkanes, which it binds too weakly or not at all. In rev-vdW-DF2, 7 differences between them of over 0.2 eV (0.61 on average) were 25% off, and 100% had the right sign. So rev-vdW-DF2 missed our pass mark (0.2 eV and 25%, with differences under 50% off and 85% right in sign). Trends between faces are barely tested. No measured case had a halogen, a precursor or a large ligand, or was on Mo or a compound.", "A random 75 early fragments were searched again, about three times as hard and from another seed. In rev-vdW-DF2 that found a state over 0.1 eV lower (3% of a mean formation energy) in 6 of them, by at most 0.8 eV. The larger ones among them had had about 50 to 65 starts on PET-MAD, where later ones have 112."], "formation_energy_eV": {"reaction": "5 CH4(g) + H2O(g) + NH3(g) → CH3N(CH3)CH2C(CH2)O* + 7.5 H2(g)", "rev-vdW-DF2": 3.46, "r²SCAN+rVV10": 3.76, "optB88-vdW": 3.34, "RPBE": 6.19, "range": "2.85 eV, 68% of their mean size (0.42 eV without RPBE)", "signs": "agree"}, "in_rev-vdW-DF2": {"bonded": "C to 1 Si; C to 1 Ni; O to 1 Si; N to 1 Si", "bonds_to_the_slab_Å": {"C1–Si(s)": [1.97], "C4–Ni(s)": [2.12], "O5–Si(s)": [1.66], "N9–Si(s)": [2.12]}, "own_bonds_Å": {"C1–C4": 1.53, "C4–O5": 1.44, "C4–C6": 1.52, "C6–N9": 1.52, "N9–C10": 1.49, "N9–C14": 1.49}, "bader_charge_e": -1.62, "bader_charges_e": {"C1": -0.58, "C4": 0.3, "O5": -1.35, "C6": 0.27, "N9": -1.06, "C10": 0.27, "C14": 0.28}, "work_function_eV": {"clean": 5.01, "with_it": 3.85}, "d_band_centre_of_the_bonded_atoms_when_clean_eV": -1.77, "largest_move_of_a_slab_atom_Å": 0.28, "poses_and_their_eV_above_it_on_the_structures_mesh": [["C to 1 Ni; C to 1 Si; O to 1 Si; N to 1 Ni", -0.02], ["C to 1 Si; C to 1 Ni; O to 1 Si; N to 1 Si", 0.0], ["C to 1 Ni; C to 1 Ni and 1 Si; O to 1 Si; N to 1 Si", 0.02], ["C to 1 Si; C to 1 Ni and 1 Si; O to 1 Si; N to 1 Ni", 0.08], ["C to 1 Si; O to 1 Si; N to 1 Ni", 0.09]], "structure_Å": "C1 0.00 0.00 1.83; H2 -0.82 0.30 2.51; H3 0.97 0.24 2.30; C4 -0.12 -1.49 1.51; O5 -1.52 -1.73 1.29; C6 0.20 -2.46 2.64; H7 1.28 -2.47 2.85; H8 -0.34 -2.20 3.57; N9 -0.23 -3.87 2.25; C10 -1.59 -4.18 2.76; H11 -1.60 -4.10 3.86; H12 -1.84 -5.21 2.48; H13 -2.33 -3.49 2.34; C14 0.71 -4.85 2.84; H15 0.71 -4.75 3.94; H16 1.72 -4.68 2.45; H17 0.40 -5.87 2.57; Si(s) 0.03 1.03 0.15; Ni(s) 1.28 -2.09 0.04; Si(s) -2.32 -1.30 -0.09; Si(s) 0.01 -3.92 0.14"}, "run_times": ["a search for a fragment's poses with the learned potential PET-MAD (97 atoms): 911 s on 16 vCPUs (Intel Xeon).", "relaxations with a learned potential, and not DFT (97 atoms): 26 s on one shared H100.", "rev-vdW-DF2 relaxation of a slab, 6 runs (80 to 97 atoms): 40 to 334 s each on 16 vCPUs (AMD EPYC, Intel Xeon).", "rev-vdW-DF2 single point on a slab, with a search for lower electronic states, 4 runs (80 to 97 atoms): 38 to 545 s each on 16 vCPUs (AMD EPYC, Intel Xeon).", "r²SCAN+rVV10 single point on a slab, with a search for lower electronic states, 2 runs (80 to 97 atoms): 317 to 477 s each on 16 vCPUs (Intel Xeon).", "optB88-vdW single point on a slab, with a search for lower electronic states, 2 runs (80 to 97 atoms): 35 to 123 s each on 16 vCPUs (AMD EPYC, Intel Xeon).", "RPBE single point on a slab, with a search for lower electronic states, 2 runs (80 to 97 atoms): 28 to 45 s each on 16 vCPUs (AMD EPYC).", "rev-vdW-DF2 force constants of an adsorbate by finite differences in the DFT code, 3 runs (97 atoms): 1,089 to 2,532 s each on 16 vCPUs (AMD EPYC, Intel Xeon)."]}